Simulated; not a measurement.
{"formula": "Ti2Fe2Co2InAl", "space_group": "P-4m2", "property": "magnetocrystalline anisotropy and orbital moments", "method": {"name": "r²SCAN with spin–orbit coupling, in the projected form, by second variation, summed by tetrahedra, without the spins' canting", "program": "dft", "known_error": "On 20 ferromagnetic metals in our tests, given their measured structures and orders, it had the measured easy direction for 16 and the anisotropy constant within a factor of two for 10, but another order can reverse its sign. r²SCAN has no unique form for spins that can tilt. On 60 random magnets with small cells, in the DFT code but with smearing, older PAW data and coarser k-meshes, the spin–orbit part in its multicollinear form, which we trust less, differed from the projected form's by a median of 21%, and had the other sign for 6."}, "notes": ["In the calculated order, spins are opposed in all of the Co–Fe pairs at 2.79 Å and in none at 3.02 Å. The real crystal's pattern can be another.", "The anisotropy is for 0 K, and includes the dipolar energy. We haven't tested the orbital moments against measurements.", "The remaining notes are on the crystal's structure and ground state.", "r²SCAN puts the magnetic metals Cr, Fe and Co too low in energy beside many of their compounds, so one that has been made can seem unstable, most of all where that element is among its competing phases.", "r²SCAN can give a metal moments that are too large, or that the real one lacks, and can choose the wrong order."], "structure": {"cell": {"a": 4.275, "c": 5.888}, "sites": [["Ti", "1a", 0, 0, 0], ["Ti", "1c", 0.5, 0.5, 0.5], ["Fe", "2g", 0, 0.5, 0.2616], ["Co", "2g", 0, 0.5, 0.735], ["In", "1b", 0.5, 0.5, 0], ["Al", "1d", 0, 0, 0.5]], "relaxed_in": "r²SCAN", "starting_structure": "a calculated one from the Open Quantum Materials Database"}, "values": {"anisotropy_constant_MJ_per_m3": 0.18, "anisotropy_energy_meV_per_magnetic_atom": 0.03, "easy_axis": "c", "direction_is_clear_of_the_k_point_error": true, "orbital_moments_μB": {"spins along c": {"Fe": 0.052, "Co": 0.047}, "spins along a": {"Fe": 0.05, "Co": 0.047}}}, "ground_state": {"method": "r²SCAN", "program": "dft", "energy_above_hull_meV_per_atom": 140, "magnetic_order": "antiferromagnetic"}, "notes_on_the_results": {"notes": ["Spin–orbit coupling is added to the collinear state by second variation. In r²SCAN the spin moments within atomic spheres are Fe ±2.18, Co ±1.24 μB. The magnetic atoms are taken to be those of Fe and Co.", "The easy axis is c. Spins at right angles to it, along a, cost 0.0303 meV per magnetic atom more, so K = 0.181 MJ/m³, to within about 0.019 from the k-points and how they are summed.", "In meV per magnetic atom, the energy along a less that along c is made of +0.063 from spin–orbit coupling in second variation with smearing, −0.003 from removing the smearing and −0.030 from the dipolar fields between the atoms (without a sample's shape). Half the change in each element's spin–orbit energy is Ti +0.018, Fe +0.060, Co −0.026, In +0.011, Al +0.000. That splits what two elements cause together equally between them, and would add up to the first part if second order were exact.", "Orbital moments are means over a site's atoms, projected on orthogonalised (Löwdin) atomic orbitals, in second variation, and positive where parallel to the atom's spin.", "The dipolar part is summed over the spin density of the run without spin–orbit coupling. It leaves out each atom's field on itself, taking an atom to be all the points that lie nearest to it. With touching spheres as the atoms, it would be −0.027 meV per magnetic atom, in place of −0.030.", "In its projected form, r²SCAN sees the spin density only along the direction that is being tested, so a tilt of the spins away from that direction has no exchange field. Symmetry lets the spins cant when they lie along some of these directions. The projected form leaves out the energy of that canting, which can exceed the whole anisotropy, and reverse its sign.", "The finest k-mesh has 11,664 points. The directions' energies are summed on it by tetrahedra, which have no smearing but converge more slowly with the k-mesh. The density, the spin and orbital moments and the elements' shares have a Gaussian smearing of 0.1 eV. The PAW data and the cutoff, of 561 eV, are the defaults of the DFT code."]}, "run_times": {"this_property": ["r²SCAN single point (8 atoms, 432 k-points, spin-polarised): 2.0 min on 4 vCPUs (Intel Xeon).", "NumPy and SciPy, dipolar sum over the spin density: 8 s on 4 vCPUs (Intel Xeon).", "r²SCAN single point with force-theorem magnetic anisotropy, continued from the converged state, 2 runs (8 atoms, 432 k-points, spin-polarised): 16 min (3,456-point k-mesh for the non-self-consistent bands) and 42 min (11,664-point k-mesh for the non-self-consistent bands) on 4 vCPUs (Intel Xeon).", "Together these used 4.0 vCPU-hours."]}}